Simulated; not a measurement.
{"material": "amorphous SiO₂/largely crystalline HfO₂ with an oxide layer of 50% B and 50% La", "family": "dipole layers between amorphous silica and largely crystalline hafnia", "design": {"dopant": "B", "codopant": "La", "share": 50}, "added_cations_1e14_per_cm2": {"B": 3.63, "La": 3.63}, "method": "Learned potentials made this structure. NEP89 quenched the two films, and PET-MAD relaxed them, and then, with every mass set to 25 u, melted the middle of the stack at 5000 K, held it at 3200 K for 4.5 ps, cooled it to 1400 K in 9 ps and then to 100 K, and relaxed it. r²SCAN at 500 eV (PAW, Γ point, dipole correction) then relaxed it for up to 12 steps, towards 0.12 eV/Å. Atoms tagged 0 stayed where the potentials put them, and those tagged 2 moved as one body. The undoped stacks' and crystalline oxides' values were calculated beforehand in the DFT code, with the same PAW files. A threshold shift is the vacuum step of a blank, which is the same stack with a layer of HfO₂, less this stack's.", "check_against_measurements": "This method missed its check: for six elements, differences between mean shifts were 0.32 V off, where 0.25 was allowed and predicting no change gives 0.44. That supports a large change's direction, and not its size. The other quantities are unchecked.", "limits": "There is no silicon channel, gate metal or fixed charge, and the layer was put at the interface by hand. The potentials have no explicit long-range electrostatics. PET-MAD's energies favour large dipoles more than r²SCAN's do, so it probably exaggerates differences between layers. The slab's free faces can set its gap. The melt's height is fixed by an assumed volume for each oxide, which the added thickness mostly repeats.", "note": "This is one small glass. Its step scatters from glass to glass by 0.6 to 1.2 V, depending on the layer, so only the mean of many is a prediction. A state's shares are as the DFT code divides it among the atoms, and another division would give other shares.", "zero_of_the_shifts": "The blank only adds HfO₂ to HfO₂, which should shift nothing, yet its vacuum step lies 0.26 ± 0.05 V from that of the stack with no layer, for an unknown cause. So the zero of these shifts is unsure by about that much, and those from the blank were mostly more negative than the measured ones.", "threshold_shift_of_all_cells_V": {"mean": -0.439, "standard_error": 0.071, "cells": 127, "mean_from_the_stack_with_no_layer": -0.179}, "r2SCAN": {"vacuum_step_hafnia_less_silica_eV": -1.653, "slab_gap_eV": 4.436, "highest_filled_state_shares": {"Si": 0.0, "O": 0.93, "Hf": 0.01, "La": 0.04, "B": 0.02}, "lowest_empty_state_shares": {"Si": 0.0, "O": 0.4, "Hf": 0.59, "La": 0.01, "B": 0.0}, "threshold_shift_V": -0.041, "largest_force_left_eV_per_angstrom": 0.086, "dopants": {"B": {"effective_coordination_number": 2.95, "oxygen_bond_angstrom": 1.372, "share_of_its_oxygens_on_Si": 0.27, "share_of_its_oxygens_on_Hf": 0.36}, "La": {"effective_coordination_number": 5.11, "oxygen_bond_angstrom": 2.412, "share_of_its_oxygens_on_Si": 0.5, "share_of_its_oxygens_on_Hf": 0.4}}, "Si_O_Si_bridges": 43, "oxygens_on_one_Si": 10, "O_O_bonds": 0}, "structure_from_the_learned_potentials": {"cell_angstrom": [10.5, 10.5, 29.0], "elements": "Si O O O O O Si O O O O O Si Si O Si O O O Si O O O Si O Si Si Si O O Si Si O Si Si Si O O O Si Si O Si O O Si O O O O O Si O Si O O O O Si O Si O Si O O O O O O O O O O O O O O O Hf Hf O O O O O Hf Hf Hf Hf O O O O O O O Hf O Hf Hf O Hf O Hf Hf O O O O O Hf O O O O O O Hf O O O Hf O O Hf Hf O Hf O O Hf O Hf Hf O Hf O O O O O O Hf Hf O La O B O O La O B O O O La O O O B B La O", "tags": "11011111001111111000010010000111011000100000100000101010101000101110011111122212122121211121221121222221222111211212211212111112221221221112221111111111111111111111", "positions_angstrom": [[1.25, 9.663, 13.171], [1.143, 5.43, 13.2], [5.498, 1.942, 7.805], [2.354, 4.088, 14.899], [0.091, 8.997, 14.053], [7.05, 6.65, 11.197], [2.359, 6.524, 9.509], [5.153, 3.379, 11.994], [8.62, 5.064, 6.706], [3.021, 6.167, 8.012], [4.792, 9.974, 13.477], [0.726, 3.298, 11.925], [7.194, 8.251, 10.752], [10.488, 1.841, 11.791], [8.067, 3.152, 14.757], [9.169, 3.539, 15.97], [5.577, 0.796, 11.286], [2.45, 4.68, 5.803], [6.457, 4.384, 8.034], [3.416, 8.642, 6.267], [3.221, 0.674, 7.445], [8.444, 5.744, 9.153], [1.993, 8.897, 7.062], [6.089, 3.212, 6.983], [9.031, 5.017, 16.583], [8.752, 9.887, 7.328], [2.376, 6.126, 6.497], [6.188, 8.374, 7.817], [5.011, 3.895, 5.98], [3.787, 1.889, 9.954], [0.672, 4.91, 11.692], [6.083, 0.017, 12.585], [9.232, 0.253, 6.028], [8.603, 6.385, 10.608], [3.666, 0.617, 13.959], [0.744, 7.982, 7.589], [3.233, 3.182, 7.798], [9.786, 8.64, 7.5], [1.11, 7.534, 9.121], [7.53, 5.58, 7.821], [8.826, 3.444, 6.607], [0.48, 1.343, 7.646], [0.002, 1.269, 6.086], [3.533, 9.895, 5.236], [3.57, 7.067, 10.384], [3.462, 3.5, 6.199], [7.404, 2.807, 6.135], [4.726, 8.61, 7.2], [8.807, 0.345, 8.647], [3.287, 2.171, 5.292], [3.485, 1.578, 12.664], [3.953, 1.818, 8.347], [2.242, 10.461, 14.334], [2.821, 0.724, 5.839], [1.614, 5.344, 10.445], [9.991, 2.781, 5.679], [9.073, 1.978, 12.571], [9.069, 2.975, 8.149], [8.274, 1.692, 13.952], [6.768, 6.92, 7.399], [9.789, 1.638, 8.706], [0.836, 6.633, 6.659], [4.508, 2.038, 11.425], [7.237, 9.408, 7.154], [6.787, 9.158, 12.039], [10.282, 1.749, 10.203], [8.918, 0.665, 14.94], [3.229, 7.18, 5.585], [1.272, 0.677, 5.325], [9.673, 5.561, 11.491], [4.289, 1.438, 15.209], [6.279, 8.591, 9.455], [0.96, 6.731, 18.045], [6.109, 5.57, 19.626], [8.845, 1.923, 19.974], [9.969, 5.375, 23.715], [1.912, 5.381, 23.754], [7.48, 3.633, 21.946], [2.379, 2.053, 18.391], [0.764, 0.126, 23.335], [6.469, 10.467, 18.135], [10.006, 3.625, 21.757], [1.913, 8.875, 23.754], [3.475, 7.027, 18.124], [4.714, 5.387, 23.696], [10.354, 0.119, 19.661], [3.344, 8.88, 22.219], [10.199, 3.599, 19.668], [2.341, 5.316, 18.682], [3.572, 9.048, 19.791], [4.715, 1.886, 23.697], [0.795, 8.721, 19.741], [10.006, 7.127, 21.758], [4.755, 7.132, 21.737], [0.878, 1.914, 19.879], [6.112, 1.875, 19.786], [8.597, 5.383, 22.242], [8.804, 8.045, 10.473], [8.596, 1.883, 22.241], [0.764, 7.128, 23.336], [7.482, 7.135, 21.946], [6.005, 0.135, 23.329], [4.714, 8.884, 23.693], [2.066, 8.559, 18.218], [0.766, 3.627, 23.336], [2.226, 0.127, 21.936], [4.754, 3.63, 21.741], [1.476, 0.162, 18.238], [9.069, 10.435, 18.099], [3.669, 5.428, 20.174], [6.006, 3.634, 23.329], [6.943, 3.72, 18.323], [6.115, 8.917, 20.064], [7.154, 5.385, 23.759], [3.564, 1.764, 20.061], [2.228, 3.63, 21.939], [9.969, 8.883, 23.713], [7.586, 8.893, 18.626], [6.406, 5.453, 16.093], [1.916, 1.876, 23.754], [8.856, 7.289, 18.02], [6.006, 7.135, 23.326], [6.293, 7.441, 17.998], [8.858, 5.282, 19.852], [4.943, 7.252, 19.576], [7.396, 5.672, 17.895], [4.082, 0.89, 17.591], [3.345, 1.88, 22.222], [7.156, 1.886, 23.764], [7.478, 0.136, 21.947], [5.225, 3.729, 19.614], [7.154, 8.886, 23.76], [3.344, 5.382, 22.221], [4.971, 0.171, 19.586], [2.226, 7.13, 21.934], [8.596, 8.886, 22.24], [8.864, 8.83, 20.177], [0.904, 5.323, 20.14], [9.179, 2.494, 17.207], [4.753, 0.133, 21.74], [9.974, 1.877, 23.71], [10.004, 0.123, 21.755], [10.138, 6.962, 19.64], [7.502, 1.743, 18.204], [0.105, 3.424, 15.175], [4.201, 7.477, 12.439], [0.733, 0.508, 12.328], [1.43, 3.234, 15.499], [3.499, 5.474, 13.479], [3.728, 3.74, 18.223], [5.332, 4.054, 14.244], [2.264, 8.677, 12.446], [4.847, 1.396, 16.527], [1.842, 2.207, 16.271], [7.81, 7.246, 15.28], [1.114, 3.746, 18.179], [0.292, 0.307, 16.033], [6.817, 1.101, 13.519], [1.089, 8.716, 16.503], [6.048, 1.967, 16.639], [6.748, 6.412, 15.1], [2.303, 5.002, 13.833], [10.024, 7.186, 15.648], [5.993, 6.286, 13.957]]}, "structure_after_r2SCAN": {"cell_angstrom": [10.5, 10.5, 29.0], "elements": "Si O O O O O Si O O O O O Si Si O Si O O O Si O O O Si O Si Si Si O O Si Si O Si Si Si O O O Si Si O Si O O Si O O O O O Si O Si O O O O Si O Si O Si O O O O O O O O O O O O O O O Hf Hf O O O O O Hf Hf Hf Hf O O O O O O O Hf O Hf Hf O Hf O Hf Hf O O O O O Hf O O O O O O Hf O O O Hf O O Hf Hf O Hf O O Hf O Hf Hf O Hf O O O O O O Hf Hf O La O B O O La O B O O O La O O O B B La O", "tags": "11011111001111111000010010000111011000100000100000101010101000101110011111122212122121211121221121222221222111211212211212111112221221221112221111111111111111111111", "positions_angstrom": [[1.378, 9.708, 12.913], [1.133, 5.564, 13.199], [5.498, 1.942, 7.805], [2.377, 4.295, 14.897], [0.111, 9.165, 13.732], [7.162, 6.821, 11.193], [2.4, 6.569, 9.491], [5.187, 3.515, 11.86], [8.62, 5.064, 6.706], [3.021, 6.167, 8.012], [4.923, 10.032, 13.212], [0.769, 3.398, 11.91], [7.348, 8.388, 10.66], [10.594, 1.919, 11.748], [8.156, 3.26, 14.632], [9.319, 3.663, 15.754], [5.695, 0.968, 11.106], [2.45, 4.68, 5.803], [6.457, 4.384, 8.034], [3.416, 8.642, 6.267], [3.221, 0.674, 7.445], [8.438, 5.731, 9.156], [1.993, 8.897, 7.062], [6.089, 3.212, 6.983], [9.217, 5.17, 16.256], [8.752, 9.887, 7.328], [2.376, 6.126, 6.497], [6.188, 8.374, 7.817], [5.011, 3.895, 5.98], [3.744, 1.926, 9.927], [0.714, 5.006, 11.679], [6.215, 0.174, 12.386], [9.232, 0.253, 6.028], [8.667, 6.466, 10.548], [3.772, 0.63, 13.727], [0.744, 7.982, 7.589], [3.233, 3.182, 7.798], [9.786, 8.64, 7.5], [1.124, 7.547, 9.12], [7.53, 5.58, 7.821], [8.826, 3.444, 6.607], [0.48, 1.343, 7.646], [0.002, 1.269, 6.086], [3.533, 9.895, 5.236], [3.672, 7.111, 10.265], [3.462, 3.5, 6.199], [7.404, 2.807, 6.135], [4.726, 8.61, 7.2], [8.807, 0.345, 8.647], [3.287, 2.171, 5.292], [3.559, 1.654, 12.509], [3.953, 1.818, 8.347], [2.399, 10.403, 14.111], [2.821, 0.724, 5.839], [1.693, 5.412, 10.467], [9.991, 2.781, 5.679], [9.232, 1.91, 12.617], [9.069, 2.975, 8.149], [8.294, 1.754, 13.925], [6.768, 6.92, 7.399], [9.789, 1.638, 8.706], [0.836, 6.633, 6.659], [4.573, 2.159, 11.307], [7.237, 9.408, 7.154], [7.071, 9.405, 11.884], [10.273, 1.836, 10.189], [8.749, 0.76, 15.053], [3.229, 7.18, 5.585], [1.272, 0.677, 5.325], [9.724, 5.657, 11.458], [4.404, 1.479, 14.93], [6.308, 8.64, 9.442], [1.081, 6.815, 17.623], [6.198, 5.653, 19.259], [8.921, 1.968, 19.599], [10.036, 5.446, 23.278], [1.979, 5.452, 23.317], [7.547, 3.704, 21.509], [2.482, 2.112, 18.012], [0.831, 0.196, 22.898], [6.569, 10.549, 17.709], [10.073, 3.695, 21.321], [1.98, 8.945, 23.318], [3.597, 7.106, 17.687], [4.78, 5.458, 23.259], [10.454, 0.184, 19.261], [3.411, 8.95, 21.783], [10.257, 3.642, 19.168], [2.44, 5.385, 18.234], [3.666, 9.111, 19.39], [4.782, 1.957, 23.261], [0.896, 8.781, 19.332], [10.073, 7.198, 21.321], [4.822, 7.202, 21.301], [0.959, 2.008, 19.449], [6.209, 1.934, 19.386], [8.664, 5.453, 21.805], [8.921, 8.103, 10.299], [8.663, 1.953, 21.805], [0.831, 7.198, 22.9], [7.549, 7.205, 21.51], [6.072, 0.206, 22.893], [4.781, 8.955, 23.257], [2.177, 8.634, 17.813], [0.832, 3.697, 22.9], [2.293, 0.198, 21.5], [4.821, 3.701, 21.305], [1.578, 0.222, 17.853], [9.188, 10.535, 17.709], [3.749, 5.496, 19.733], [6.073, 3.704, 22.892], [7.042, 3.804, 17.973], [6.216, 8.994, 19.64], [7.221, 5.455, 23.322], [3.666, 1.85, 19.656], [2.295, 3.701, 21.503], [10.036, 8.954, 23.277], [7.692, 8.984, 18.203], [6.577, 5.507, 15.774], [1.983, 1.947, 23.317], [8.978, 7.408, 17.61], [6.073, 7.205, 22.89], [6.411, 7.505, 17.605], [8.937, 5.371, 19.391], [5.039, 7.328, 19.153], [7.536, 5.759, 17.594], [4.19, 0.913, 17.26], [3.412, 1.95, 21.786], [7.224, 1.957, 23.327], [7.545, 0.207, 21.511], [5.315, 3.802, 19.207], [7.221, 8.956, 23.323], [3.411, 5.452, 21.785], [5.078, 0.233, 19.181], [2.292, 7.2, 21.498], [8.663, 8.956, 21.804], [8.957, 8.916, 19.751], [0.98, 5.366, 19.669], [9.354, 2.76, 17.113], [4.82, 0.203, 21.304], [10.041, 1.947, 23.274], [10.071, 0.194, 21.318], [10.256, 7.036, 19.209], [7.594, 1.824, 17.839], [0.194, 3.346, 14.929], [4.349, 7.518, 12.281], [0.96, 0.624, 12.153], [1.52, 3.281, 15.306], [3.513, 5.575, 13.364], [3.854, 3.797, 17.793], [5.373, 4.094, 14.134], [2.334, 8.675, 12.197], [4.947, 1.463, 16.226], [2.001, 2.182, 15.906], [7.924, 7.304, 14.852], [1.247, 3.81, 17.714], [0.372, 0.364, 15.676], [6.847, 1.286, 13.362], [1.207, 8.791, 16.107], [6.096, 2.131, 16.331], [6.868, 6.461, 14.768], [2.332, 5.152, 13.788], [10.141, 7.255, 15.226], [6.024, 6.324, 13.692]]}, "run_times": ["melt and quench of 2 cells with the learned potential PET-MAD, 64 runs (164 atoms): 2,577 to 6,967 s each on 4 vCPUs (AMD EPYC, Intel Xeon).", "r²SCAN relaxation, 128 runs (164 atoms): 108 to 1,309 s each on 16 vCPUs (AMD EPYC, Intel Xeon).", "HSE06 single point, 4 runs (164 atoms): 462 to 639 s each on 16 vCPUs (AMD EPYC)."]}